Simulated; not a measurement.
{"formula": "GaAl4Sb5", "space_group": "Imm2", "property": "point defect", "of": {"defect": "interstitial H"}, "method": {"name": "r²SCAN+rVV10 supercell at one k-point, searched from several starting structures in PBEsol, corrected for its size, and set against HSE06's band edges", "program": "VASP 6.6.1, with our DFT code for the band edges and the permittivity, and pydefect 0.10.1 for the correction", "known_error": "Hydrogen's levels were 0.07 eV from measured ones on average in eight semiconductors; formation energies were 0.5 eV off for Schottky and Frenkel pairs, nearly all in halides, and a like calculation of neutral oxygen vacancies was 0.8 eV off."}, "notes": ["Charges from +1 to −1 were calculated, in a supercell of 50 atoms whose images lie 10.7 Å apart. There, at one mean-value k-point, away from Γ, VASP relaxed eleven defect structures with PBEsol, and then, with r²SCAN+rVV10, the best at each charge that the defect held. A relaxation stops, often at its first step in the second functional, once it is predicted to gain under 4 meV more in the first or 8 meV in the second, and that gain is counted. One that runs out of steps may have up to 50 meV left. The size correction (after Kumagai and Oba) uses a static permittivity of 12.2 to 12.3 by axis.", "H₂ is taken as no richer than at 1000 K and 1 bar, and all else is at 0 K.", "Only its likeliest places were calculated, so a lower one may have been missed. Only the nearest neighbours are listed, so longer bonds may be left out.", "The remaining notes are on the crystal's structure and ground state.", "The gap in r²SCAN+rVV10 is typically 20 to 30% too narrow, by our tests.", "With spin–orbit coupling a gap in r²SCAN+rVV10 is usually too narrow, so it needn't be nearer the real one than the gap without."], "structure": {"cell": {"a": 4.35, "b": 21.729, "c": 6.142}, "sites": [["Ga", "2a", 0, 0, 0], ["Al", "4d", 0, 0.1996, 0.0005], ["Al", "4d", 0, 0.4004, 0.0001], ["Sb", "2b", 0, 0.5, 0.7476], ["Sb", "4d", 0, 0.0994, 0.7503], ["Sb", "4d", 0, 0.2999, 0.7506]], "relaxed_in": "r²SCAN+rVV10", "starting_structure": "a calculated one from the Materials Project"}, "values": {"host_band_gap_eV": 1.6, "stable_charges": [1, -1], "transition_levels": [{"charges": "+1/-1", "above_valence_band_eV": 0.55, "below_conduction_band_eV": 1.05}], "formation_energy_with_fermi_level_at_valence_band_top_eV": {"+1": 1.39, "0": 2.32, "-1": 2.49}, "formation_energy_with_fermi_level_in_mid_gap_eV": 1.69, "growth_for_these_energies": {"favours_the_defect": "most", "chemical_potentials_from_elements_at_0_K_eV": {"H": -0.71}, "in_equilibrium_with": ["H₂ gas at 1000 K and 1 bar"]}, "capture_of_a_carrier": {"charge_before": 0, "captures": "hole", "zero_phonon_line_eV": 0.93, "relaxation_energy_eV": 0.29, "mean_phonon_energy_meV": 150, "huang_rhys_factor": null, "classical_barrier_to_nonradiative_capture_eV": 0.35, "emission_peak_if_radiative_eV": 0.64, "emission_width_at_300_K_eV": 0.49}}, "ground_state": {"method": "r²SCAN+rVV10", "program": "our DFT code", "energy_above_hull_meV_per_atom": 1, "magnetic_order": "none"}, "notes_on_the_results": {"notes": ["Aligned by the mean electrostatic potential, HSE06's valence-band top lies 0.19 eV below r²SCAN+rVV10's, and its conduction-band bottom 0.15 eV above r²SCAN+rVV10's, whose gap is 1.26 eV with the supercell's settings. These values leave out spin–orbit coupling, which narrows the ground state's gap by 0.22 eV. Unless it is said below, a deep level stays put while those edges move, so its depth changes by that edge's shift.", "The level (+1/−1) takes more than one electron at once (negative U), and there the charge 0 lies 0.38 eV higher.", "At a charge of +1, it has 1 Sb at 1.78 Å and 1 Ga at 1.82 Å. At a charge of −1, it has 2 Al at 1.77 to 1.89 Å.", "At a charge of 0 the defect can capture a hole from the valence-band top, which frees 0.93 eV. The atoms then move, by 3.2 amu^½ Å in mass-weighted distance, and give 0.29 eV to phonons, so the emission peaks at 0.64 eV. By the forces that set off that motion, the phonons' mean energy is 150 meV, and so the Huang–Rhys factor is 1.9. That makes the band 0.49 eV wide at half its height in the cold, and 0.49 eV at 300 K. The two states' parabolas cross 0.35 eV up, which is the classical barrier to capture without light. Any error in HSE06's gap passes into these energies. This capture is at the level (+1/0), 0.93 eV above the valence-band top and 0.67 eV below the conduction-band bottom. That isn't among the levels above, since the state at a charge of 0 misses being stable by 0.38 eV where it comes nearest. In that state, with one unpaired electron and 67% of the atoms' spin on one Sb and one Ga, it has 1 Ga at 1.59 Å. Stiff modes rule the phonons' mean energy, and far softer ones the atoms' motion, so that Huang–Rhys factor can't be trusted. In our tests in GaN, this method's emission peaks were 0.15 to 0.9 eV too low."]}, "run_times": {"this_property": ["Our DFT code, r²SCAN single point, 2 runs (10 atoms): 7 s (36 k-points) and 18 s (200 k-points) on 4 vCPUs (Intel Xeon).", "Our DFT code, r²SCAN single point with band energies, 4 runs (10 atoms): from 9 s (36 k-points, bands at 10 k-points) to 20 s (36 k-points, bands at 62 k-points) on 4 vCPUs, summing to 60 s.", "Our DFT code, HSE06 single point with band energies (10 atoms, 64 k-points, bands at 3 k-points): 2.0 min on 16 vCPUs (AMD EPYC).", "Our DFT code, r²SCAN DFPT Γ-point phonons, permittivity and Born charges with their ground state (10 atoms, 64 k-points, 432-point k-mesh for the density and further k-points of its own for the field's response): 2.0 min on 16 vCPUs (AMD EPYC).", "pydefect, finite-size charge corrections, 13 runs: 2 to 3 s each on 4 vCPUs (Intel Xeon), summing to 27 s.", "Its runs, timed or not, include those on the perfect crystal, and any on an element, but not those behind its hull of competing phases."]}}